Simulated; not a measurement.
{"formula": "Sc6Sb3AsSe2", "space_group": "C2/m", "property": "electric field gradients and quadrupole couplings", "method": {"name": "r²SCAN", "program": "dft", "known_error": "In our tests on 74 crystals, 83 quadrupole couplings of various elements lay typically 10% from the measured ones, and within 25% four times in five, though small ones can be far off."}, "notes": ["The gradients are for atoms at rest. Vzz is the tensor's principal value of largest size. A coupling is the size of eQVzz/h, for the isotope's tabulated quadrupole moment Q (Stone, IAEA, INDC(NDS)-0833, 2021). A site's number counts its element's sites in the structure's order.", "Spin–orbit coupling is left out, which can move the gradients at and beside Sb. In our tests it moved some heavy elements' by next to nothing, and Bi's in Bi₂Se₃ by over half."], "structure": {"cell": {"a": 6.929, "b": 12.005, "c": 6.987, "beta": 109.22}, "sites": [["Sc", "4i", 0.2537, 0, 0.7372], ["Sc", "8j", 0.2408, 0.3372, 0.7344], ["Sb", "2a", 0, 0, 0], ["Sb", "4g", 0, 0.3306, 0], ["As", "2d", 0, 0.5, 0.5], ["Se", "4h", 0, 0.1659, 0.5]], "relaxed_in": "r²SCAN", "starting_structure": "a calculated one from the Alexandria database"}, "values": {"sites": {"Sc1": {"Vzz_1e21_V_per_m2": -1.26, "asymmetry": 0.09, "isotope": "45Sc", "quadrupole_coupling_size_MHz": 6.71, "highest_NQR_line_MHz": 1.44}, "Sc2": {"Vzz_1e21_V_per_m2": -1.25, "asymmetry": 0.16, "isotope": "45Sc", "quadrupole_coupling_size_MHz": 6.67, "highest_NQR_line_MHz": 1.43}, "Sb1": {"Vzz_1e21_V_per_m2": 2.32, "asymmetry": 0.63, "isotope": "121Sb", "quadrupole_coupling_size_MHz": 30.4, "highest_NQR_line_MHz": 8.56}, "Sb2": {"Vzz_1e21_V_per_m2": -1.61, "asymmetry": 0.09, "isotope": "121Sb", "quadrupole_coupling_size_MHz": 21.2, "highest_NQR_line_MHz": 6.34}, "As": {"Vzz_1e21_V_per_m2": -0.84, "asymmetry": 0.09, "Vzz_axis": "at 52° to its shortest bond (to Sc)", "isotope": "75As", "quadrupole_coupling_size_MHz": 6.33, "highest_NQR_line_MHz": 3.17}, "Se": {"Vzz_1e21_V_per_m2": -2.11, "asymmetry": 0.02}}}, "ground_state": {"method": "r²SCAN", "program": "dft", "energy_above_hull_meV_per_atom": 25, "magnetic_order": "none"}, "notes_on_the_results": {"notes": ["By Löwdin's projections, As's p orbital along the axis of Vzz holds 1.39 electrons, and the two across it 1.41 each on average. These counts move charge from anions to cations, so they compare only between sites with like neighbours, and to about 0.03 electron. In our tests an imbalance of under 0.2 electron followed the gradient poorly.", "At Sc1, Sc2, Sb1, Sb2 and Se, a coarser mesh of k-points may change the gradient by up to a quarter, or by 0.04 × 10²¹ V/m² where it is small."]}, "run_times": {"this_property": ["r²SCAN single point with electric field gradients, 2 runs (12 atoms): 16 s (288 k-points) and 29 s (9×9×9 k-mesh) on 16 vCPUs (AMD EPYC).", "r²SCAN single point (12 atoms, 288 k-points): 25 s on 16 vCPUs (AMD EPYC).", "Together these used 19 vCPU-minutes."]}}